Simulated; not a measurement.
{"formula": "Cs2TcF6", "space_group": "P-3m1", "property": "lattice thermal conductivity", "of": {"temperature_K": 600}, "method": {"name": "the phonons' Boltzmann equation with three-phonon, four-phonon and isotope scattering but none by spins, and wave-like tunnelling between branches, on forces from r²SCAN", "program": "The DFT code, phono3py 4.13 and FourPhonon 1.3, with our own scripts for the force constants", "known_error": "In our tests near 300 K, some in PBEsol, crystals that were too anharmonic for this method or had imaginary modes came out at 0.3 to 4 times the measured value."}, "notes": ["Tc is taken as one isotope, and the defects that radioactive decay leaves in a real crystal, which lower its conductivity, are left out.", "Wavevectors q are in the reciprocal axes of the conventional cell.", "The remaining notes are on the crystal's structure and ground state.", "r²SCAN can choose the wrong magnetic order, or give one to a crystal that really has none."], "caution": "Some of these results are doubtful; see the notes after them.", "values": {"conductivity_W_per_m_K": null}, "structure": {"cell": {"a": 6.264, "c": 4.984}, "sites": [["Cs", "2d", "1/3", "2/3", 0.2972], ["Tc", "1a", 0, 0, 0], ["F", "6i", 0.1496, 0.8504, 0.7842]], "relaxed_in": "r²SCAN", "starting_structure": "a measured one from the Crystallography Open Database"}, "ground_state": {"method": "r²SCAN", "program": "dft", "energy_above_hull_meV_per_atom": 0, "magnetic_order": "antiferromagnetic"}, "notes_on_the_results": {"notes": ["The conductivity isn't settled, since at 600 K the calculated widths of its phonons are on average 20.9% of their frequencies, counting none as over 100%, and we trust this perturbation theory only up to 8%. Without four-phonon scattering, whose calculated rates are unsure once they are so high, the mean width would be 3.2%. The fitted force constants give no imaginary phonon.", "The solution itself came to 0.64 W/(m K), as a mean over directions. That and the figures below may be far off, and count as no values. In our tests, crystals that were too anharmonic mostly came out at 0.4 to 0.9 times their measured conductivities, but CuI at 4 times. The force constants were fitted to the forces in 52 randomly displaced supercells, with Born charges found by perturbation theory with PBEsol+U, on the crystal as relaxed in that, with a U of 3.5 eV on Tc.", "By direction, the solution came to 0.70 W/(m K) in the plane of a and b, and 0.53 along c.", "The forces are those of the antiferromagnetic state that was calculated, at 0 K. Its spins then have less symmetry than the crystal, so the fit averages the force constants over their domains, and misses the harmonic forces by 0.5%. Heat that the spins carry is left out, and so is their scattering of phonons. That scattering would lower the lattice's part, above all where the spins are disordered. In our test at 300 K, MnF₂, MnO and MnTe, and NiO and Fe₂O₃ with a U, came out at 0.7 to 1.4 times their measured conductivities, but Cr₂O₃ at 3.4 times.", "The heat capacity is 2.12 MJ/(m³ K). In displacements as large as classical thermal motion's, the cubic forces are 29% of the harmonic ones. The strongest bonds set that figure, which says little of a loosely held atom. Over all the modes, most of which carry little heat, the phonons' widths are on average 20.9% of their frequencies, and would be 3.2% without four-phonon scattering. Four-phonon collisions make 39% of the scattering of those that carry the heat.", "Half of the heat is carried by phonons below 42 cm⁻¹, and nine tenths below 106, in a spectrum that reaches 604 and whose widest gap runs from 279 to 503. Half is carried by free paths of over 2.6 nm, in modes that hold 2.1% of the heat capacity. Half is carried by phonons that are faster than 1.6 km/s, and half by those that live longer than 1.5 ps. These medians follow whichever modes still carry the heat, so more scattering can raise them.", "By frequency, in steps of 50 cm⁻¹ from zero, the shares of the heat are 63, 26, 1, 1, 3 and 1%, with 5% above 300. By branch, counted from the lowest at each wavevector, the first 6 carry 19, 25, 23, 5, 5 and 5%, and the other 21 together 17%.", "These are the 8 modes with the largest shares of the heat on this mesh of 1,053 wavevectors, each with its number of equivalent wavevectors, its frequency, speed and lifetime, and their joint share: branch 3 at q = (1/9, 0, 0), ×6, 22 cm⁻¹, 3.2 km/s, 5.3 ps, 4.4%; branch 2 at q = (1/9, 0, 0), ×6, 12 cm⁻¹, 1.7 km/s, 11 ps, 2.6%; branch 3 at q = (0, 0, 1/13), ×2, 13 cm⁻¹, 2.6 km/s, 14 ps, 1.9%; branch 3 at q = (1/9, 0, 1/13), ×6, 25 cm⁻¹, 2.8 km/s, 3.5 ps, 1.8%; branch 3 at q = (0, 1/9, 1/13), ×6, 27 cm⁻¹, 3.1 km/s, 2.9 ps, 1.8%; branch 3 at q = (1/9, 1/9, 1/13), ×12, 39 cm⁻¹, 2.8 km/s, 1.9 ps, 1.6%; branch 1 at q = (1/9, 0, 1/13), ×6, 14 cm⁻¹, 1.7 km/s, 8.7 ps, 1.6%; branch 1 at q = (1/9, 0, 0), ×6, 11 cm⁻¹, 1.7 km/s, 6.4 ps, 1.5%. The modes nearest Γ also stand for the longer waves that the mesh misses, so their shares, and those of the lowest frequencies, depend on the mesh. The four-phonon rates are sampled at random, so the lifetime and share of a mode that is scattered mostly that way can be far off.", "It would be 72% higher without four-phonon scattering, the same with one isotope of each element, and 1% lower by relaxation times, which treat every collision as resisting the flow. Tunnelling between modes gives 48% of it, or 0.31 W/(m K), which is left out of the shares of the heat above. Our own correction for the longest sound waves, which phono3py's mesh samples poorly, gives 5% of the conductivity. In grains of 100 nm, whose walls scatter every phonon, it is 0.62 W/(m K), or 97% as much. That includes 0.31 W/(m K) of tunnelling, which was calculated again with the walls' scattering added to the modes' widths. Of the heat in those grains, tunnelling aside, half is carried below 43 cm⁻¹ and nine tenths below 114, and the lowest three branches carry 66%. With tunnelling, the conductivity within such a grain is 0.68 W/(m K) along a, 0.68 along b and 0.51 along c. Tunnelling isn't calculated again for the mean values without four-phonon scattering and with one isotope of each element, but is held at 0.31 W/(m K).", "By the fitted force constants, the lowest optical mode at Γ is 58 cm⁻¹, moving the atoms mostly along c, with 100% of its kinetic energy on Cs; and the lowest mode of the waves that double the cell, at M, is 44 cm⁻¹, moving the atoms mostly perpendicular to c, with 43% of its kinetic energy on Cs, 29% on F and 28% on Tc. A mode can be low because its atoms are heavy, so these shares needn't show which atom is held most loosely.", "At 600 K its phonons are strongly damped. Heat then also shifts their frequencies, which is left out, and can change the value by a third or more.", "A separate calculation of its harmonic spectrum, by frozen waves, found no imaginary mode at its own wavevectors.", "The remaining notes are on the crystal's structure and ground state.", "An estimate puts this formula's other structure higher. It rests on a stored DFT result in the DFT code's r²SCAN.", "Without a U, the gap in r²SCAN of a compound with moments on an open d shell can be several times too narrow."]}, "run_times": {"this_property": ["Drawing of randomly displaced supercells: 1 s on 4 vCPUs (AMD EPYC).", "r²SCAN single point, 56 runs (spin-polarised): from 11 s (72 atoms, 2 k-points) to 77 s (90 atoms, 2×2×2 k-mesh) on 16 vCPUs (AMD EPYC), summing to 20 min.", "PBEsol+U single point (18 atoms, 36 k-points, spin-polarised): 15 s on 4 vCPUs (AMD EPYC).", "PBEsol+U single point (18 atoms, 144 k-points, spin-polarised): 12 s on 16 vCPUs (AMD EPYC).", "PBEsol+U relaxation (18 atoms, 36 k-points, spin-polarised, 5 steps): 11 s on 16 vCPUs (AMD EPYC).", "PBEsol+U single point with band energies, 2 runs (18 atoms, 144 k-points, spin-polarised): 12 s (bands at 10 k-points) and 25 s (bands at 65 k-points) on 16 vCPUs (AMD EPYC).", "PBEsol+U DFPT permittivity and Born charges with their ground state (18 atoms, 36 k-points, spin-polarised): 1.9 min on 16 vCPUs (AMD EPYC).", "phono3py and FourPhonon, phonon Boltzmann transport with three-phonon scattering and randomly sampled four-phonon processes, after a fit of force constants to given forces (9 atoms, 1,053 three-phonon q-points): 3.6 min on 16 vCPUs (AMD EPYC).", "Together these used 7.1 vCPU-hours."]}}